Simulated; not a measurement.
{"formula": "NiInZrS3", "space_group": "P2_1/m", "property": "plasma frequency and Fermi velocity", "method": {"name": "r²SCAN", "program": "The DFT code and BoltzTraP2 26.3.1", "known_error": "In our tests on 28 metals, its plasma frequencies missed the measured ones by 13% in the median and were mostly too high, most of all in the magnets Fe and FeSn, at 1.7 and 2.6 times the measured."}, "notes": ["BoltzTraP2 interpolated the bands from 306 irreducible k-points. The sums over the Fermi surface are at 300 K, without spin–orbit coupling. The plasma frequency is Drude's, unscreened. All electrons are taken to have one mean free path λ, which isn't calculated. Correlations that make electrons heavier are left out.", "These are the figures of the magnetic order that is given, and can change much with that order.", "The remaining notes are on the crystal's structure and ground state.", "Without a U, r²SCAN can turn an insulating sulfide or selenide with moments into a metal, as r²SCAN did GaV₄S₈ in our tests, though most such metals had no gap in HSE06 either.", "r²SCAN can give a metal moments that are too large, or that the real one lacks, and can choose the wrong order."], "caution": "The crystal's structure or ground state is in some doubt; see the notes after the results.", "structure": {"cell": {"a": 8.573, "b": 3.667, "c": 8.774, "beta": 111.05}, "sites": [["Ni", "2e", 0.0861, 0.25, 0.0924], ["In", "2e", 0.2162, 0.25, 0.7364], ["Zr", "2e", 0.6874, 0.25, 0.6661], ["S", "2e", 0.1185, 0.25, 0.364], ["S", "2e", 0.5335, 0.25, 0.3427], ["S", "2e", 0.8012, 0.25, 0.9741]], "relaxed_in": "r²SCAN", "starting_structure": "a calculated one from the Alexandria database"}, "values": {"plasma_frequency_eV": 1.47, "rms_fermi_velocity_1e5_m_per_s": 2.42, "resistivity_times_mean_free_path_1e-16_ohm_m2": 56.6, "lowest_plasma_frequency_eV": 0.6, "highest_plasma_frequency_eV": 2.32, "resistivity_times_mean_free_path_along_best_axis_1e-16_ohm_m2": 23.4, "resistivity_times_mean_free_path_along_worst_axis_1e-16_ohm_m2": 312}, "ground_state": {"method": "r²SCAN", "program": "dft", "energy_above_hull_meV_per_atom": 85, "magnetic_order": "antiferromagnetic", "kind_of_order_is_decided_in_this_method": false}, "notes_on_the_results": {"notes": ["The plasma frequency is 2.32 eV along b, 0.87 along c and 0.60 normal to the bc plane, with a root mean square of 1.47. On their own k-mesh, these sums have 0.30 states per eV and atom at the Fermi level.", "The resistivity times λ is 23.4 × 10⁻¹⁶ Ω m² along b, 142 along c and 312 normal to the bc plane, with a harmonic mean of 56.6.", "The remaining notes are on the crystal's structure and ground state.", "The magnetic order is undecided, since the lowest states are too close to rank with confidence."]}, "run_times": {"this_property": ["r²SCAN single point with band energies, 5 runs (24 atoms, 168 k-points, spin-polarised): from 65 s (bands at 112 k-points) to 3.3 min (bands at 320 k-points) on 16 vCPUs, summing to 9.3 min.", "BoltzTraP2, band interpolation and Boltzmann transport, 3 runs (24 atoms, 18 bands): from 3 s (50 irreducible k-points) to 4 s (306 irreducible k-points) on 4 vCPUs (AMD EPYC), summing to 11 s.", "Together these used 2.5 vCPU-hours."]}}